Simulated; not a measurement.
{"series": "The size of Ir on a site in metals", "what_changes": "the host", "about": "These values are gathered from the members' own records, and the series may have further members that aren't given here. A pair of members is compared in the methods that have both. The methods disagree on it if two put it in opposite orders, each by more than any stated margin, and it's otherwise too close to tell if one is within that margin. Signs are counted likewise. A percentage is null where the mean size is within the margin. Agreement between methods doesn't show that they're right.", "quantities": [{"quantity": "the relaxation volume, in Å³", "methods_and_checks": ["Plane-wave PAW DFT, from supercells' stresses, with each method on its own lattice. On about 4×4×4 k-points the main method (PBEsol, or RPBE in Fe, Co and Ni) missed 63 measured volumes of solutes and vacancies in elemental metals by just over 25% of their mean size on average, with every clear sign right, which narrowly fails a mark that was set beforehand. It was worst in iron and for both vacancies that were checked, whose contractions came out about twice the measured ones. No compound was checked. The series' departures from straight lines depend on the k-mesh, and are unsure."], "members": [{"member": "bcc Fe", "RPBE": 6.9, "PBEsol": 6.0}, {"member": "bcc Mo", "PBEsol": -1.3, "r²SCAN": -1.5, "RPBE": -1.3}, {"member": "bcc Nb", "PBEsol": -5.1, "r²SCAN": -5.8, "RPBE": -5.7}, {"member": "bcc Ta", "PBEsol": -5.1, "r²SCAN": -5.6, "RPBE": -5.6}, {"member": "bcc W", "PBEsol": -1.3, "r²SCAN": -1.3, "RPBE": -1.2}, {"member": "fcc Ag", "note": "In this host even 6×6×6 k-points leave a solute's relaxation volume somewhat uncertain.", "PBEsol": -3.6, "r²SCAN": -4.7, "RPBE": -6.6}, {"member": "fcc Al", "PBEsol": -10.1, "r²SCAN": -7.8, "RPBE": -10.4}, {"member": "fcc Au", "PBEsol": -3.2, "r²SCAN": -3.6, "RPBE": -4.4}, {"member": "fcc Co", "RPBE": 4.5, "PBEsol": 4.9}, {"member": "fcc Cu", "PBEsol": 3.7, "r²SCAN": 3.8, "RPBE": 3.0}, {"member": "fcc Ni", "RPBE": 4.5, "PBEsol": 4.7}, {"member": "fcc Pt", "PBEsol": -1.0, "RPBE": -1.3}, {"member": "fcc Rh", "PBEsol": 0.5, "r²SCAN": 0.4, "RPBE": 0.3}, {"member": "hcp Co", "RPBE": 4.8, "PBEsol": 4.7}, {"member": "hcp Ru", "PBEsol": 0.7, "r²SCAN": 0.7, "RPBE": 0.6}, {"member": "hcp Ti", "PBEsol": -4.6, "r²SCAN": -4.8, "RPBE": -4.7}], "agreement": {"margin": 0.7, "PBEsol against RPBE": {"on_each_member's_sign": {"agree": 14, "disagree": 0, "too_close_to_tell": 2}, "on_each_pair's_order": {"agree": 105, "disagree": 3, "too_close_to_tell": 12}, "mean_difference": 0.406, "mean_absolute_difference_as_percent_of_the_mean_size": 13.2, "mean_absolute_difference_in_changes_between_members_as_percent_of_their_mean_size": 13.6}, "r²SCAN against RPBE": {"on_each_member's_sign": {"agree": 9, "disagree": 0, "too_close_to_tell": 2}, "on_each_pair's_order": {"agree": 48, "disagree": 2, "too_close_to_tell": 5}, "mean_difference": 0.527, "mean_absolute_difference_as_percent_of_the_mean_size": 15.5, "mean_absolute_difference_in_changes_between_members_as_percent_of_their_mean_size": 21.1}}}]}